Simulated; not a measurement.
{"formula": "Ti7O13", "space_group": "P-1", "property": "band gap and magnetic moments under pressure", "method": {"name": "r²SCAN+U (U = 1.4 eV on Ti), from cells of slightly less and more volume with the shape and atoms relaxed, at 0 K", "program": "dft", "known_error": "In our tests of r²SCAN on nine mostly stiff crystals without moments, the gap's dE/d ln V was on average 1.0 eV from the measured one and its dE/dP 7 meV per GPa, though a soft crystal's error per GPa can be many times that, and those tests say nothing of a magnet's slopes."}, "notes": ["The remaining notes are on the crystal's structure and ground state.", "r²SCAN+U can choose the wrong magnetic order, or give one to a crystal that really has none.", "A U can give moments to a compound with one d electron that really has none, as it does the metal SrVO₃, and VO₂, whose ions really pair."], "caution": "Some of these results are doubtful; see the notes after them.", "values": {"gap_slope_with_pressure_meV_per_GPa": -20.4, "gap_slope_with_log_volume_eV": 3.97, "least_direct_gap_slope_with_log_volume_eV": null, "log_moment_slope_with_log_volume": 0.26, "hydrostatic_bulk_modulus_GPa": 194}, "structure": {"cell": {"a": 5.586, "b": 7.147, "c": 11.329, "alpha": 83.6, "beta": 89.4, "gamma": 71.47}, "sites": [["Ti", "1a", 0, 0, 0], ["Ti", "1c", 0, 0.5, 0], ["Ti", "2i", 0.2062, 0.2871, 0.5573], ["Ti", "2i", 0.2132, 0.7856, 0.5538], ["Ti", "2i", 0.2094, 0.4918, 0.2948], ["Ti", "2i", 0.2149, 0.9963, 0.292], ["Ti", "2i", 0.3902, 0.2595, 0.8536], ["Ti", "2i", 0.3901, 0.7607, 0.8574], ["O", "2i", 0.0406, 0.4186, 0.8274], ["O", "2i", 0.0467, 0.5775, 0.5909], ["O", "2i", 0.1184, 0.7256, 0.9443], ["O", "2i", 0.1319, 0.7357, 0.3773], ["O", "2i", 0.149, 0.8674, 0.7054], ["O", "2i", 0.2031, 0.0415, 0.4697], ["O", "2i", 0.2418, 0.9047, 0.1419], ["O", "2i", 0.291, 0.0273, 0.8944], ["O", "2i", 0.3153, 0.217, 0.2487], ["O", "2i", 0.3725, 0.3261, 0.011], ["O", "2i", 0.4373, 0.1845, 0.6858], ["O", "2i", 0.4528, 0.3464, 0.44], ["O", "2i", 0.5083, 0.4955, 0.7955]], "relaxed_in": "r²SCAN+U (U = 1.4 eV on Ti)", "starting_structure": "a measured one from the Crystallography Open Database"}, "ground_state": {"method": "r²SCAN+U", "program": "dft", "energy_above_hull_meV_per_atom": 1, "band_gap_eV": 0.54, "magnetic_order": "ferrimagnetic", "kind_of_order_is_decided_in_this_method": false}, "notes_on_the_results": {"notes": ["With 2% less and more volume (steps of 0.02 in ln V), and the shape and atoms relaxed, in the same magnetic order, the pressure changes by +4.07 and −3.71 GPa, which is a bulk modulus of 194 GPa. Each 1% of volume changes a by 0.36%, b by 0.37% and c by 0.33%, and the angles too.", "The r²SCAN+U gap changes by −76 meV when squeezed and by +83 meV when stretched, so dE/d ln V is 3.97 eV and dE/dP is −20.4 meV per GPa.", "The least direct gap changes by −65 meV when squeezed and by +31 meV when stretched. Those make no single slope. The squeezed side alone gives a dE/d ln V of 3.24 eV and the stretched side 1.56, and neither counts as a result.", "The integral of the spin density's size, which is 0.11 μB per atom, changes by −0.54% when squeezed and by +0.50% when stretched, so d ln m/d ln V is 0.26. The net moment doesn't change.", "The remaining notes are on the crystal's structure and ground state.", "The magnetic order is undecided, since the lowest states are too close to rank with confidence."]}, "run_times": {"this_property": ["r²SCAN+U relaxation in a fixed cell, 9 runs (40 atoms, 105 k-points, spin-polarised): from 16 min (9 steps) to 54 min (10 steps) on 16 vCPUs, summing to 5.2 h.", "r²SCAN+U single point with band energies, 3 runs (40 atoms, 105 k-points, spin-polarised): from 2.5 min (bands at 44 k-points) to 7.1 min (bands at 40 k-points) on 16 vCPUs, summing to 14 min.", "Together these used 86 vCPU-hours."]}}